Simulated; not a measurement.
{"formula": "TiTa3(PO4)6", "space_group": "P1", "property": "effective masses", "method": {"name": "r²SCAN+U without spin–orbit coupling or phonons, as the bare bands' conductivity masses, averaged over each edge's carriers at 300 K", "program": "The DFT code and BoltzTraP2 26.3.1"}, "notes": ["A carrier's mass is the harmonic mean over directions.", "The distance to the next band is the least at one k-point, among the states within 0.1 eV of the edge.", "A density-of-states mass is that of one band with both spins which would hold as many carriers.", "Spin–orbit coupling on its heavy atoms can change the masses markedly.", "The moments are held in their order, which a real crystal may have lost at 300 K. Another order, even of nearly the same energy, can halve or double a heavy mass.", "Values are capped at 50 mₑ. A heavier mass is only rough, and the interpolation's noise can make it far too light.", "These masses can depend strongly on the U, and with the same U two codes differed by a quarter in one of our tests. Real carriers in such a crystal may hop as small polarons, which are left out.", "Coordinates of k are in the reciprocal axes of the conventional cell.", "The remaining notes are on the crystal's structure and ground state.", "r²SCAN+U can choose the wrong magnetic order, or give one to a crystal that really has none.", "A U can give moments to a compound with one d electron that really has none, as it does the metal SrVO₃, and VO₂, whose ions really pair.", "With a U, an order of the d orbitals can distort a crystal far more than it really does."], "caution": "Some of these results are doubtful; see the notes after them.", "structure": {"cell": {"a": 8.674, "b": 8.681, "c": 8.935, "alpha": 90.17, "beta": 118.78, "gamma": 119.96}, "sites": [["Ti", "1a", 0, 0, 0], ["Ta", "1a", 0.0007, 0.4995, 0.4998], ["Ta", "1a", 0.5689, 0.2837, 0.852], ["Ta", "1a", 0.5692, 0.7844, 0.3498], ["P", "1a", 0.0673, 0.3935, 0.1716], ["P", "1a", 0.0683, 0.1753, 0.6795], ["P", "1a", 0.5015, 0.1079, 0.1752], ["P", "1a", 0.5064, 0.8913, 0.6811], ["P", "1a", 0.7836, 0.6737, 0.1735], ["P", "1a", 0.7883, 0.6131, 0.6794], ["O", "1a", 0.0561, 0.1583, 0.8396], ["O", "1a", 0.0558, 0.217, 0.1468], ["O", "1a", 0.0721, 0.4373, 0.341], ["O", "1a", 0.0899, 0.3568, 0.6435], ["O", "1a", 0.2667, 0.1903, 0.7069], ["O", "1a", 0.2746, 0.5639, 0.2001], ["O", "1a", 0.287, 0.7307, 0.6411], ["O", "1a", 0.3152, 0.0958, 0.1545], ["O", "1a", 0.4932, 0.928, 0.2], ["O", "1a", 0.5054, 0.8605, 0.5104], ["O", "1a", 0.5178, 0.0742, 0.7072], ["O", "1a", 0.5211, 0.1376, 0.0129], ["O", "1a", 0.6301, 0.4939, 0.01], ["O", "1a", 0.633, 0.4415, 0.706], ["O", "1a", 0.6399, 0.7109, 0.1994], ["O", "1a", 0.6502, 0.6402, 0.5069], ["O", "1a", 0.6803, 0.8964, 0.844], ["O", "1a", 0.7116, 0.2695, 0.3456], ["O", "1a", 0.8701, 0.0081, 0.5071], ["O", "1a", 0.8778, 0.3835, 0.0092], ["O", "1a", 0.9014, 0.6303, 0.3424], ["O", "1a", 0.917, 0.5592, 0.6466], ["O", "1a", 0.9397, 0.7852, 0.8403], ["O", "1a", 0.9412, 0.837, 0.1536]], "relaxed_in": "r²SCAN+U (U = 1.4 eV on Ti)", "starting_structure": "a guess, made by putting other elements into another crystal's structure, and relaxing or resizing it with learned potentials"}, "values": {"electron_mass_mₑ": 7.2, "electron_masses_by_direction_mₑ": {"at 11° from [110]": 6.7, "at 23° from [101]": 6.8, "at 20° from [011]": 8.1}, "electron_density_of_states_mass_mₑ": 8.0, "effective_density_of_conduction_states_at_300_K_per_cm3": 5.7e+20, "conduction_bottom_at": "zone-boundary point k = (0, 0, 0.5)", "distance_to_the_next_conduction_band_of_its_spin_eV": 0.01, "distance_to_the_conduction_bottom_of_the_other_spin_eV": 0.01, "hole_mass_mₑ": "over 50", "hole_masses_by_direction_mₑ": {"at 6° from c": "over 50", "at 21° from the normal to the ac plane": "over 50", "at 18° from [1−10]": "over 50"}, "hole_density_of_states_mass_mₑ": 15, "effective_density_of_valence_states_at_300_K_per_cm3": 1.5e+21, "valence_top_at": "zone-boundary point k = (0, 0.5, 0)", "distance_to_the_next_valence_band_of_its_spin_eV": "over 3", "distance_to_the_valence_top_of_the_other_spin_eV": "over 3"}, "ground_state": {"method": "r²SCAN+U", "program": "dft", "energy_above_hull_meV_per_atom": 0, "magnetic_order": "ferromagnetic", "kind_of_order_is_decided_in_this_method": false}, "notes_on_the_results": {"notes": ["Holes, whose edge lies at the zone-boundary point k = (0, 0.5, 0): 170 mₑ at 6° from c, 630 at 21° from the normal to the ac plane and 1700 at 18° from [1−10], with a harmonic mean of 370. Their density-of-states mass, that of one band with both spins which would hold as many carriers as all their valleys do, is 15.1 mₑ. At the edge's own wavevector, the next band of its spin lies 3.15 eV lower. Among the states within 0.1 eV of the edge, that vertical distance falls to about 3.08 eV. The other spin's edge lies about 3.09 eV lower.", "HSE06 puts the valence top at zone-boundary point k = (0.5, 0, 0), so the holes' masses may differ from these.", "The gap of these bands, 1.19 eV, is well under HSE06's, 2.07, but HSE06 can overstate the gaps of such compounds, so either may be the nearer.", "The remaining notes are on the crystal's structure and ground state.", "The crystal's structure is within 0.1 Å of space group R3.", "The crystal's relaxation began in space group R3 with 34 atoms in the primitive cell, and didn't keep that symmetry.", "The magnetic order is undecided, since the lowest states are too close to rank with confidence. The spins lie 8.7 Å or more apart and hardly couple, so they would be paramagnetic at all but the lowest temperatures."], "on_the_method": {"known_error": "We have no test on magnets or on bands as narrow as its electrons' and holes', whose masses depend strongly on the functional and the U, and whose real carriers often hop as small polarons."}}, "run_times": {"this_property": ["r²SCAN+U single point with band energies, 6 runs (34 atoms, 120 k-points, spin-polarised): from 2.2 min (bands at 63 k-points) to 4.9 min (bands at 320 k-points) on 16 vCPUs (AMD EPYC), summing to 24 min.", "BoltzTraP2, band interpolation and Boltzmann transport (34 atoms, 13 bands, 587 irreducible k-points): 8 s on 4 vCPUs (Intel Xeon).", "Together these used 6.4 vCPU-hours."]}}